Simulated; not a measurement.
{"formula": "RbAuPaSe3", "space_group": "Cmcm", "property": "relaxed structure and formation energy", "method": {"name": "r²SCAN+rVV10", "program": "dft", "known_error": "On compounds of Pa to Cm in our tests, with or without rVV10, it missed over 50 measured formation enthalpies by 0.07 to 0.08 eV per atom and 147 volumes by 2.2% on average. Its competing phases and elements may have used any of our builds. Put on one zero, their energies agreed within 0.13 meV per atom in nine of ten, but about one magnetic run in fifty ended in another state."}, "notes": ["A learned potential took the relaxation's first steps, and DFT finished it. No distortion of lower symmetry was looked for, except any that an order of spins or orbitals brings, so the crystal may be unstable against one.", "The values with spin–orbit coupling rest on a further run, with no atom moved and the spins started along c. All the others leave it out. With Pa to Cm we haven't tested the coupling's effect on the formation energy against measurement, and it can differ much between functionals and between programs.", "The hull is built from a list of measured and predicted phases of these elements, in the same method. Most of those were relaxed by a learned potential and then loosely by DFT, which in a few left the potential's cell as it was.", "In our tests the cohesive energies of 22 transition metals missed by 0.4 eV per atom on average, and a compound carries its elements' errors in proportion.", "In our tests the cohesive energies of Th to Cm missed by up to 1 eV per atom.", "A label such as Se1 counts that element's sites, in the structure's order.", "The formation energy is relative to bcc Rb, fcc Au, tetragonal Pa and trigonal Se.", "Our list of phases has no other structure of this formula, so none was compared.", "Few compounds of Pa have been made, so a missing competing phase is likelier than usual.", "A partly filled 5f shell has several states in r²SCAN, and a calculation can end in one that is up to 0.1 eV per atom above the lowest, with another gap and another ranking of the magnetic orders.", "The moments on protactinium are the spins alone, without the orbital moment, which opposes the spin and is usually as large or larger. The real moments on protactinium, and their order, may be quite different, or they may vanish.", "Protactinium has no stable isotope, so this crystal is radioactive.", "Its gap is called direct or indirect in the zone of the magnetic cell, which is twice as large as the crystal's primitive cell and folds its bands. r²SCAN puts the filled 5f levels of protactinium too high and the empty ones too low, so the real gap may be much wider than r²SCAN's.", "With spin–orbit coupling a gap in r²SCAN+rVV10 is usually too narrow, so it needn't be nearer the real one than the gap without.", "r²SCAN+rVV10 can choose the wrong magnetic order, or give one to a crystal that really has none."], "caution": "Some of these results are doubtful; see the notes after them.", "structure": {"cell": {"a": 4.225, "b": 14.919, "c": 10.817}, "sites": [["Rb", "4c", 0, 0.2516, 0.25], ["Au", "4c", 0, 0.5435, 0.25], ["Pa", "4a", 0, 0, 0], ["Se", "4c", 0, 0.9323, 0.25], ["Se", "8f", 0, 0.3705, 0.544]], "relaxed_in": "r²SCAN+rVV10", "before_relaxation": {"source": "a guess, made by putting other elements into another crystal's structure, and relaxing or resizing it with learned potentials", "space_group": "Cmcm", "cell": {"a": 4.238, "b": 15.574, "c": 10.817}, "sites": [["Rb", "4c", 0, 0.2502, 0.25], ["Au", "4c", 0, 0.543, 0.25], ["Pa", "4a", 0, 0, 0], ["Se", "4c", 0, 0.9342, 0.25], ["Se", "8f", 0, 0.3763, 0.5439]]}}, "values": {"formation_energy_eV_per_atom": -1.284, "energy_above_hull_meV_per_atom": 48, "cohesive_energy_eV_per_atom": 4.55, "band_gap_eV": 0.8, "gap_is_direct": true, "least_direct_gap_eV": 0.8, "density_g_per_cm3": 7.31, "volume_Å3_per_atom": 28.41, "magnetic_order": "antiferromagnetic", "kind_of_order_is_decided_in_this_method": true, "net_moment_μB_per_formula_unit": 0.0, "formation_energy_with_spin_orbit_eV_per_atom": -1.276, "band_gap_with_spin_orbit_eV": 0.64, "dimensions_of_bonding": 3, "is_polar": false, "nearest_neighbours_Å": {"Au–Se": 2.57, "Pa–Se": 2.89, "Rb–Se": 3.42}, "neighbours": {"Rb": "8 Se (2 at 3.42, 4 at 3.57 and 2 at 3.64 Å)", "Au": "4 Se (2 at 2.57 and 2 at 2.69 Å) [AuSe₄ tetrahedron, angles 104 to 120°]", "Pa": "6 Se (2 at 2.89 and 4 at 2.90 Å) [PaSe₆ octahedron, angles 85 to 95°]", "Se1": "2 Au at 2.69 Å, 2 Pa at 2.89 Å and 2 Rb at 3.42 Å", "Se2": "1 Au at 2.57 Å, 2 Pa at 2.90 Å and 3 Rb (2 at 3.57 and 1 at 3.64 Å)"}, "shortest_distances_of_other_pairs_Å": {"Au–Pa": 3.49, "Rb–Au": 3.75}, "lowest_mixture_of_other_formulas": [{"formula": "RbPaSe3", "space_group": "Cmcm", "share_of_atoms": 0.833, "formation_energy_eV_per_atom": -1.597, "structure_is_from": "our own calculations"}, {"formula": "Au", "share_of_atoms": 0.167}], "energy_above_that_mixture_meV_per_atom": 48}, "notes_on_the_results": {"notes": ["Through its 4 Se, Au shares edges with 4 Pa, and corners with 2 Au (Au–Se–Au 104°). Through its 6 Se, Pa shares edges with 4 Au and 2 Pa, and corners with 2 Pa (Pa–Se–Pa 139°). That count leaves out Rb.", "The relaxed crystal is itself among the listed phases, one built by analogy with a form of RbAuUSe₃.", "Spin–orbit coupling changes the gap by at most a third, and on average narrows the direct gaps by under a third of the least one, so the bands are taken not to be inverted by it. Its band edges weren't searched for again with spin–orbit coupling, so its gap with that may be too wide."]}, "run_times": {"relaxation_and_ground_state": ["The learned potential PET-MAD, first guess at the structure, which DFT may not use (12 atoms): 9 s on 4 vCPUs (AMD EPYC).", "r²SCAN+rVV10 single point, 2 runs (12 atoms): 30 s (120 k-points, light settings) and 44 s (48 k-points, spin-polarised) on 4 vCPUs (Intel Xeon).", "r²SCAN+rVV10 single point, 16 runs (spin-polarised): from 11 s (24 atoms, 60 k-points, light settings) to 3.2 min (24 atoms, 90 k-points, light settings) on 16 vCPUs, summing to 14 min.", "r²SCAN+rVV10 relaxation, 2 runs (spin-polarised): 49 s (12 atoms, 120 k-points, 6 steps) and 86 s (24 atoms, 36 k-points, 5 steps) on 16 vCPUs (Intel Xeon).", "r²SCAN+rVV10 single point with band energies, 4 runs (24 atoms, spin-polarised): from 60 s (20 k-points, bands at 16 k-points) to 2.3 min (60 k-points, bands at 86 k-points) on 16 vCPUs (Intel Xeon), summing to 6.5 min.", "r²SCAN+rVV10+SOC single point with band energies (24 atoms, 20 k-points, bands at 16 k-points): 3.1 min on 16 vCPUs (Intel Xeon).", "Together these used 7.0 vCPU-hours."]}}